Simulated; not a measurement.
{"formula": "C4H8O8V", "space_group": "Aea2", "property": "magnetic ground state among collinear orders", "method": {"name": "r²SCAN+U+rVV10 (U = 1 eV on V)", "program": "dft", "known_error": "On oxides and halides with a U in our tests, it told rightly whether a magnet has a net moment or is an antiferromagnet in 158 of 184, missed measured ordered moments by 0.3 μB on average, and gave an order to 10 of 11 that really have none. Its competing phases and elements may have used any of our builds. Put on one zero, their energies agreed within 0.13 meV per atom in nine of ten, but about one magnetic run in fifty ended in another state."}, "notes": ["The moments are spins alone, and a site's is that within a sphere whose radius is about 0.4 of its atom's shortest bond.", "A label such as O2 counts that element's sites, in the structure's order.", "A U can give moments to a compound with one d electron that really has none, as it does the metal SrVO₃, and VO₂, whose ions really pair."], "caution": "Some of these results are doubtful; see the notes after them.", "values": {"magnetic_order": "ferromagnetic", "kind_of_order_is_decided_in_this_method": false, "net_moment_μB_per_formula_unit": 1.0, "magnetisation_T": 0.059, "site_moments_μB": {"V": 0.72, "O2": -0.13}, "list_of_orders": [{"order": "parallel spins", "energy_meV_per_magnetic_atom": 0}, {"order": "spins opposed in half of the V–V pairs at 6.05 Å and none at 6.88 Å", "energy_meV_per_magnetic_atom": 0.0}, {"order": "spins opposed in none of the V–V pairs at 6.05 Å and all at 6.88 Å", "energy_meV_per_magnetic_atom": 0.1}, {"order": "spins opposed in half of the V–V pairs at 6.05 Å and half at 6.88 Å", "energy_meV_per_magnetic_atom": 0.1}, {"order": "spins opposed in all of the V–V pairs at 6.05 Å and none at 6.88 Å", "energy_meV_per_magnetic_atom": 0.1}]}, "structure": {"cell": {"a": 8.628, "b": 10.851, "c": 8.475}, "sites": [["V", "4a", 0, 0, -0.0052], ["H", "8b", 0.0142, 0.1523, 0.4019], ["H", "8b", 0.1588, 0.4368, 0.9187], ["H", "8b", 0.2254, 0.15, 0.1075], ["H", "8b", 0.2081, 0.1592, 0.9199], ["C", "8b", 0.0716, 0.4022, 0.8367], ["C", "8b", 0.1457, 0.3233, 0.7109], ["O", "4a", 0, 0, 0.2528], ["O", "4a", 0, 0, 0.8073], ["O", "8b", 0.1231, 0.3526, 0.5673], ["O", "8b", 0.1985, 0.1017, 0.0105], ["O", "8b", 0.2253, 0.2328, 0.7522]], "relaxed_in": "r²SCAN+U+rVV10 (U = 1 eV on V)", "starting_structure": "a measured one from the Crystallography Open Database"}, "ground_state": {"method": "r²SCAN+U+rVV10", "program": "dft", "energy_above_hull_meV_per_atom": 124}, "notes_on_the_results": {"notes": ["By their coarse meshes of k-points, the list's energies can be several meV off.", "The lowest orders that were compared lie within 1 meV per magnetic atom of each other, so in this method the crystal would order only below about 10 K, if at all, unless other pairs of spins couple more strongly.", "The magnetic order is undecided, since the lowest states are too close to rank with confidence. One of them has opposed spins and no net moment, and the values are for another.", "This is the lowest state found from eight collinear starts. The list's distances and energies, per V, are from rougher runs with fewer k-points, on the structure relaxed from parallel spins. An order that turns over less often, as with two layers up and two down, or unevenly, as with one spin in four, lies closer to parallel spins, at 0.0 meV per V with the full k-points, but isn't counted as the best other state. The list leaves out further states, from +0.1 up.", "The electrons with a U may settle in several states, and this is the lowest that a search found in this cell."]}}